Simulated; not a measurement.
{"formula": "CsYbCoS3", "space_group": "Cmcm", "property": "lattice thermal conductivity", "of": {"temperature_K": 300}, "method": {"name": "the phonons' Boltzmann equation with three-phonon, four-phonon and isotope scattering but none by electrons or spins, and wave-like tunnelling between branches, on forces from r²SCAN+rVV10", "program": "The DFT code, phono3py 4.13 and FourPhonon 1.3, with our own scripts for the force constants", "known_error": "In our test on six metals, against the lattice's part in published calculations that have the electrons' scattering, three came within 15% and three were about 2 to 4 times too high, and four carbides and nitrides that we checked for their high values were 4 to 9 times too high."}, "notes": ["The crystal is taken as perfectly ordered, and any mixing of its elements on one kind of site, as in a solid solution, would usually lower the conductivity, and greatly if their masses differ widely.", "The conductivity is a mean over directions, for the perfect lattice as it is at 0 K, whether or not that survives to this temperature.", "The force constants were fitted to the forces in 58 randomly displaced supercells, without the long-range forces of Born charges, which need a gap.", "The strongest bonds set the cubic forces' share, which says little of a loosely held atom.", "The carriers' medians are weighted by the heat that each mode carries, and that of the free path needn't be the product of the other two. These medians follow whichever modes still carry the heat, so more scattering can raise them.", "The carriers' speed along a direction is only its part that way, and the figures that name no direction are of the mean.", "Branches are counted from the lowest at each wavevector.", "The phonons' mesh has 750 wavevectors, and a listed mode's share of the heat is that of all its equivalent wavevectors together. The modes nearest Γ also stand for the longer waves that the mesh misses, so their shares, and those of the lowest frequencies, depend on the mesh.", "Tunnelling between branches is in the conductivity, and is left out of the shares of the heat and of the medians.", "The grains' walls are taken to scatter every phonon. The values by axis within one grain include tunnelling.", "An element's sites are numbered in the order in which the structure lists them.", "The heat capacity and the diffusivity too are the vibrations' alone.", "The supercells' electrons are smeared by 0.2 eV, which weakens any anomaly that comes from the Fermi surface.", "Wavevectors q are in the reciprocal axes of the conventional cell.", "The values leave out spin–orbit coupling.", "The remaining notes are on the crystal's structure and ground state.", "r²SCAN binds trivalent Yb too weakly, by about 0.6 eV for each Yb atom beyond its usual error, and divalent YbCl₂ by 0.4, in our tests against measurement. It also puts Yb's filled 4f levels too high, which narrows the gap of a compound of divalent Yb or closes it.", "r²SCAN+rVV10 can give a metal moments that are too large, or that the real one lacks, and can choose the wrong order."], "caution": "Some of these results are doubtful; see the notes after them.", "values": {"conductivity_W_per_m_K": 2.3, "conductivity_by_axis_W_per_m_K": {"a": 4.1, "b": 0.96, "c": 2.0}, "isotopically_pure_conductivity_W_per_m_K": 2.4, "conductivity_in_100_nm_grains_W_per_m_K": 1.8, "conductivity_by_axis_within_one_100_nm_grain_W_per_m_K": {"a": 3.2, "b": 0.64, "c": 1.5}, "frequency_below_which_heat_is_carried_in_100_nm_grains_cm-1": {"50%": 57, "90%": 113}, "percent_of_heat_by_the_lowest_three_branches_in_100_nm_grains": 40, "lattice_thermal_diffusivity_mm2_per_s": 1.6, "isochoric_heat_capacity_MJ_per_m3_K": 1.5, "heat_carriers": {"median_free_path_nm": 17, "median_speed_km_per_s": 1.5, "median_lifetime_ps": 12, "percent_of_heat_capacity_that_carries_half_the_heat": 2.9}, "heat_carriers_along_the_best_direction": {"median_speed_km_per_s": 1.2, "median_lifetime_ps": 11, "percent_of_heat_capacity_that_carries_half_the_heat": 2.7}, "heat_carriers_along_the_worst_direction": {"median_speed_km_per_s": 1.3, "median_lifetime_ps": 21, "percent_of_heat_capacity_that_carries_half_the_heat": 0.27}, "frequency_below_which_heat_is_carried_cm-1": {"50%": 49, "90%": 103}, "percent_of_heat_by_frequency_cm-1": {"0 to 20": 13, "20 to 40": 26, "40 to 60": 24, "60 to 80": 17, "80 to 100": 10, "100 to 120": 4, "120 to 140": 3, "over 140": 4}, "percent_of_heat_by_branch": {"1": 11, "2": 15, "3": 24, "4": 8, "5": 6, "6": 4, "7 to 36": 33}, "modes_that_carry_the_most_heat": [{"branch": 3, "at": "q = (1/15, 0, 0)", "equivalent_wavevectors": 2, "frequency_cm-1": 21, "speed_km_per_s": 3.6, "lifetime_ps": 76, "percent_of_heat": 3.1}, {"branch": 3, "at": "q = (0, 1/5, 0)", "equivalent_wavevectors": 2, "frequency_cm-1": 13, "speed_km_per_s": 3.0, "lifetime_ps": 86, "percent_of_heat": 1.6}, {"branch": 3, "at": "q = (1/15, 1/5, 0)", "equivalent_wavevectors": 4, "frequency_cm-1": 25, "speed_km_per_s": 3.4, "lifetime_ps": 27, "percent_of_heat": 1.6}, {"branch": 2, "at": "q = (1/15, 1/5, 1/5)", "equivalent_wavevectors": 8, "frequency_cm-1": 23, "speed_km_per_s": 2.2, "lifetime_ps": 34, "percent_of_heat": 1.6}, {"branch": 2, "at": "q = (1/15, 0, 1/5)", "equivalent_wavevectors": 4, "frequency_cm-1": 21, "speed_km_per_s": 2.3, "lifetime_ps": 50, "percent_of_heat": 1.5}, {"branch": 2, "at": "q = (1/15, 0, 0)", "equivalent_wavevectors": 2, "frequency_cm-1": 13, "speed_km_per_s": 2.2, "lifetime_ps": 86, "percent_of_heat": 1.3}, {"branch": 1, "at": "q = (1/15, 1/5, 0)", "equivalent_wavevectors": 4, "frequency_cm-1": 14, "speed_km_per_s": 1.9, "lifetime_ps": 76, "percent_of_heat": 1.3}, {"branch": 2, "at": "q = (0, 0, 1/5)", "equivalent_wavevectors": 2, "frequency_cm-1": 15, "speed_km_per_s": 2.2, "lifetime_ps": 68, "percent_of_heat": 1.2}], "heat_capacity_weighted_anharmonic_linewidth_percent_of_frequency": 1.4, "cubic_forces_at_classical_thermal_displacements_percent_of_harmonic": 21, "four_phonon_percent_of_heat_carrying_phonons_scattering": 13, "tunnelling_percent_of_conductivity": 2}, "structure": {"cell": {"a": 3.918, "b": 15.216, "c": 10.36}, "sites": [["Cs", "4c", 0, 0.263, 0.25], ["Yb", "4a", 0, 0, 0], ["Co", "4c", 0, 0.5372, 0.25], ["S", "4c", 0, 0.9527, 0.25], ["S", "8f", 0, 0.386, 0.5639]], "relaxed_in": "r²SCAN+rVV10", "starting_structure": "a calculated one from the Materials Project"}, "ground_state": {"method": "r²SCAN+rVV10", "program": "dft", "energy_above_hull_meV_per_atom": 0, "magnetic_order": "antiferromagnetic"}, "notes_on_the_results": {"notes": ["The forces are those of the antiferromagnetic state that was calculated, at 0 K. Its spins then have less symmetry than the crystal, so the fit averages the force constants over their domains, and misses the harmonic forces by 2.3%. Heat that the spins carry is left out, and so is their scattering of phonons. That scattering would lower the lattice's part, above all where the spins are disordered.", "In r²SCAN+rVV10 the crystal has no gap, or one of under 0.1 eV. Heat that electrons carry, which is most of a good metal's, is left out, and so is their scattering of phonons. In our test, InAs, InSb and black phosphorus, whose calculated gaps are under 0.1 eV, came within 13% of their measured conductivities. Cu, TiC and θ-TaN came within 15% of the lattice's part in published calculations that have that scattering, but W was 4 times as high. Al was about 2 to 3.5 times as high as published even without it. TiN, HfN, TaC and NbC, which were checked for their high values, were 4 to 9 times as high as published lattice parts.", "The conductivity would be 19% higher without four-phonon scattering, and 4% lower in the relaxation-time approximation.", "Our own correction for the longest sound waves, which phono3py's mesh samples poorly, gives 9% of the conductivity.", "By the fitted force constants, the lowest optical mode at Γ is 42 cm⁻¹, with 44% of its kinetic energy on Cs, 41% on Yb and 12% on S; and the lowest mode of the waves that double the cell, at q = (0, 0, 1/2), is 25 cm⁻¹, moving the atoms mostly along b, with 37% of its kinetic energy on Yb, 33% on Cs, 20% on S (14% on S2) and 11% on Co. Under 40 cm⁻¹ the fit can be off by tens of cm⁻¹, and can hide a weak instability. A mode can be low because its atoms are heavy, so these shares needn't show which atom is held most loosely.", "The fitted force constants give no imaginary phonon.", "Its stability wasn't tested further by a spectrum from frozen waves.", "The remaining notes are on the crystal's structure and ground state.", "With an open 4f shell on Yb, the crystal may really have a gap: in our tests r²SCAN left none in NaYbS₂, to which HSE06 gave 2.2 eV."]}, "run_times": {"this_property": ["Drawing of randomly displaced supercells: 1 s on 4 vCPUs (AMD EPYC).", "r²SCAN+rVV10 single point, 62 runs (spin-polarised): from 1.7 min (72 atoms, 2×2×2 k-mesh) to 21 min (120 atoms, 20 k-points) on 16 vCPUs (AMD EPYC), summing to 6.4 h.", "phono3py and FourPhonon, phonon Boltzmann transport with three-phonon scattering and randomly sampled four-phonon processes, after a fit of force constants to given forces (12 atoms, 750 three-phonon q-points): 3.5 min on 16 vCPUs (AMD EPYC).", "Together these used 104 vCPU-hours."]}}